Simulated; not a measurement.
{"material": "amorphous In₆₄Si₂₀Zn₁₆ oxide", "family": "amorphous oxide semiconductors", "design": {"base": "In", "second": "Si", "second_percent": 20, "third": "Zn", "third_percent": 16, "fourth": null, "fourth_percent": 0}, "nominal_atomic_percent": {"In": 25.4, "O": 60.32, "Si": 7.94, "Zn": 6.35}, "method": "One cell of this glass, which learned potentials quenched from the melt and DFT then relaxed. One cell's values scatter about the glass's. Springs kept the hot anions from pairing. So fast a quench leaves more disorder than a real glass has, and the composition may really crystallise or unmix. VASP then calculated the cells in r²SCAN+rVV10 at one k-point, without spin. A cell counts as relaxed if no force is over 0.15 eV/Å. A learned potential proposes how the ions follow a strain or a field, and directions in which it slides are pinned. That can leave one cell's modulus a fifth too high. The moduli are Voigt's averages, an upper bound. Neighbours are counted within 1.32 times the cation's usual distance to its three nearest anions, and their means are over the cations. The mean bond length averages each kind of bond's median. The formation energy is from the elements' crystals and molecules, whose runs had their own cutoff and k-meshes, with no correction. The electrons' responses are plain r²SCAN's. ε∞ is from our DFT code, by perturbation theory on a 3×3×3 mesh, with the cells as VASP had relaxed them. The ions' part of κ is VASP's, with Born charges from a finite field at one k-point. The spectrum is VASP's, of independent electrons on a 3×3×3 mesh, with the empty bands raised by HSE06's shift. Tauc's line is fitted where α is 30,000 to 200,000 per cm, and no gap is given where it ends well below the cells' lowest transitions. The index is at 633 nm, from our DFT code's ε∞, with that spectrum's dispersion.", "check_against_measurements": {"summary": "Against measurements on dense films and bulk glasses of oxides and oxynitrides, this method's mean error, and its root-mean-square error in a change, were: density 1% low and 5% (45 cases); Young's modulus 18% low and 21% (29 cases); index 1% high and 3% (34 cases); dielectric constant κ 3% low and 37% (76 cases); Tauc gap 13% low and 23% (31 cases, and 1 with no value). Over amorphous materials of all sorts, they were 1% high and 2% for 50 bond lengths, and 1% high and 13% for 53 coordination numbers. No formation energy or thermal conductivity was compared. Those cases had ε∞ from VASP's finite field at one k-point, so the index and κ with our DFT code's ε∞ haven't been compared with measurements.", "properties": {"density": {"bar": "met", "least_change_taken_as_resolved": "12%"}, "Young's modulus": {"bar": "missed, with an error in a change of 21% (23% among films), against a bar of 11% and 64% for predicting no change", "least_change_taken_as_resolved": "26%"}, "refractive index": {"bar": "missed, with an error in a change of 4.1% among films, against a bar of 3.5% and 19% for predicting no change", "least_change_taken_as_resolved": "7%"}, "dielectric constant κ": {"bar": "missed, with an error in a change of 37% (45% among films), against a bar of 15% and 90% for predicting no change", "least_change_taken_as_resolved": "57%"}, "mean bond length": {"bar": "missed, with an error in a change of 2.7% among films, against a bar of 2% and 22% for predicting no change", "least_change_taken_as_resolved": "4%"}, "mean coordination number": {"bar": "missed, with an error in a change of 13% (15% among films), against a bar of 10% and 69% for predicting no change", "least_change_taken_as_resolved": "17%"}}}, "atoms_in_the_cell": {"In": 26, "O": 62, "Si": 8, "Zn": 7}, "density_g_per_cm3": 5.817, "youngs_modulus_gpa": 89.179, "mean_coordination": 5.122, "mean_bond_length_angstrom": 2.056, "formation_energy_ev_per_atom": -2.018, "static_dielectric_constant": 12.758, "refractive_index": 2.015, "bulk_modulus_gpa": 87.315, "shear_modulus_gpa": 33.532, "electronic_dielectric_constant": 3.883, "hse06_gap_between_levels_at_gamma_ev": 2.564, "failures": [], "structure_from_the_learned_potential": {"cubic_cell_side_angstrom": 11.037, "positions_angstrom": {"In": [[10.048, 0.879, 8.52], [1.173, 3.311, 9.977], [7.268, 9.483, 1.014], [1.92, 4.681, 1.904], [8.712, 8.961, 6.661], [9.839, 6.561, 1.254], [8.992, 0.543, 3.591], [0.592, 6.433, 4.921], [6.245, 4.83, 9.108], [5.081, 6.703, 1.25], [2.801, 9.667, 8.298], [0.22, 2.78, 5.076], [0.112, 7.924, 8.007], [1.949, 8.138, 2.425], [1.938, 7.182, 10.391], [0.798, 10.572, 5.702], [7.403, 6.929, 3.883], [5.474, 8.506, 9.316], [9.199, 5.066, 6.441], [6.13, 0.675, 8.756], [4.458, 2.951, 7.341], [4.512, 3.119, 0.299], [8.152, 1.492, 0.41], [0.092, 9.937, 0.289], [2.695, 0.515, 2.907], [3.129, 6.316, 7.469]], "O": [[5.377, 2.759, 9.332], [6.571, 9.712, 7.557], [9.999, 9.847, 2.189], [4.681, 10.46, 2.429], [6.985, 7.992, 5.757], [4.975, 0.965, 7.073], [4.817, 1.792, 3.843], [8.344, 7.841, 0.513], [9.049, 4.754, 2.01], [6.509, 8.594, 2.901], [2.994, 6.735, 1.102], [5.39, 8.594, 0.382], [10.272, 10.328, 7.117], [8.083, 1.366, 7.835], [0.205, 3.701, 3.209], [3.955, 8.112, 3.427], [5.433, 9.893, 4.916], [7.57, 1.056, 5.171], [9.807, 0.332, 10.543], [4.404, 8.427, 6.774], [0.16, 3.855, 0.758], [10.029, 7.128, 6.273], [3.709, 3.917, 2.627], [10.905, 0.839, 4.314], [7.566, 5.397, 5.213], [8.28, 4.741, 8.33], [6.579, 3.111, 6.592], [5.606, 5.018, 0.065], [1.17, 9.132, 9.602], [4.362, 10.368, 9.517], [9.155, 2.98, 5.893], [2.481, 10.232, 4.471], [0.363, 1.767, 6.943], [10.366, 3.314, 9.065], [2.704, 4.171, 10.978], [7.505, 0.195, 2.15], [2.405, 0.321, 7.153], [1.16, 1.241, 9.353], [2.484, 2.995, 8.016], [1.015, 6.256, 2.876], [0.462, 8.56, 4.048], [9.402, 2.128, 2.044], [0.407, 7.804, 0.738], [2.57, 6.583, 5.528], [9.666, 5.725, 10.274], [8.197, 3.483, 10.61], [9.334, 7.373, 3.197], [6.37, 2.584, 1.243], [6.937, 0.005, 10.526], [2.025, 10.053, 1.386], [9.261, 8.416, 8.615], [4.817, 5.075, 7.553], [1.595, 8.797, 6.793], [4.181, 3.874, 5.319], [6.332, 5.769, 2.559], [3.553, 7.655, 9.102], [0.152, 4.692, 5.91], [3.632, 1.33, 1.087], [1.298, 6.228, 8.644], [2.329, 2.25, 4.205], [9.072, 9.596, 4.593], [6.641, 6.897, 9.007]], "Si": [[9.206, 4.291, 9.632], [7.869, 2.148, 6.377], [9.991, 8.848, 3.48], [5.115, 9.246, 3.391], [3.752, 3.041, 4.002], [10.173, 3.553, 2.014], [1.698, 1.585, 7.84], [5.827, 8.99, 6.282]], "Zn": [[5.728, 1.121, 2.26], [5.896, 4.733, 5.67], [8.38, 7.201, 9.723], [2.981, 8.487, 5.283], [3.859, 10.529, 0.38], [5.611, 0.842, 5.307], [7.141, 4.377, 1.418]]}}, "structure_relaxed_by_dft": {"cubic_cell_side_angstrom": 10.997, "positions_angstrom": {"In": [[10.027, 0.955, 8.505], [1.168, 3.682, 9.697], [7.236, 9.44, 1.033], [1.916, 4.665, 1.863], [8.694, 8.964, 6.671], [9.801, 6.51, 1.242], [8.979, 0.534, 3.561], [0.571, 6.422, 4.9], [6.194, 4.82, 9.104], [5.084, 6.674, 1.297], [2.771, 9.626, 8.291], [0.258, 2.765, 4.993], [0.111, 7.787, 8.034], [1.95, 8.098, 2.441], [1.959, 7.125, 10.401], [0.788, 10.561, 5.717], [7.401, 6.913, 3.901], [5.427, 8.484, 9.315], [9.184, 5.005, 6.428], [6.099, 0.666, 8.73], [4.469, 2.932, 7.282], [4.473, 3.099, 0.299], [8.11, 1.475, 0.398], [0.08, 9.887, 0.28], [2.627, 0.506, 2.9], [3.138, 6.242, 7.453]], "O": [[5.339, 2.737, 9.296], [6.567, 9.687, 7.559], [9.937, 9.782, 2.165], [4.636, 10.411, 2.463], [6.97, 7.946, 5.777], [4.947, 0.934, 7.046], [4.857, 1.826, 3.836], [8.254, 7.757, 0.556], [9.008, 4.714, 2.003], [6.479, 8.546, 2.907], [3.009, 6.718, 1.143], [5.327, 8.576, 0.419], [10.195, 10.377, 7.083], [8.049, 1.386, 7.823], [0.265, 3.646, 3.101], [3.931, 8.059, 3.468], [5.423, 9.844, 4.93], [7.572, 0.986, 5.158], [9.758, 0.312, 10.498], [4.378, 8.406, 6.792], [0.141, 3.927, 0.651], [9.994, 7.08, 6.293], [3.715, 3.897, 2.567], [10.918, 0.814, 4.224], [7.584, 5.356, 5.185], [8.174, 4.736, 8.274], [6.55, 3.064, 6.495], [5.595, 5.002, 0.098], [1.162, 9.044, 9.584], [4.332, 10.327, 9.497], [9.14, 2.94, 5.829], [2.488, 10.226, 4.514], [0.394, 1.772, 6.851], [10.297, 3.388, 8.89], [2.716, 4.222, 10.897], [7.471, 0.188, 2.154], [2.399, 0.335, 7.2], [1.115, 1.424, 9.327], [2.482, 3.069, 7.902], [1.016, 6.22, 2.877], [0.48, 8.545, 4.044], [9.407, 2.097, 1.983], [0.4, 7.756, 0.748], [2.54, 6.554, 5.544], [9.61, 5.731, 10.189], [8.183, 3.451, 10.548], [9.338, 7.311, 3.21], [6.349, 2.563, 1.217], [6.9, 10.969, 10.493], [2.006, 10.001, 1.388], [9.258, 8.412, 8.622], [4.831, 5.048, 7.514], [1.541, 8.745, 6.818], [4.166, 3.906, 5.273], [6.287, 5.722, 2.636], [3.518, 7.584, 9.076], [0.169, 4.659, 5.855], [3.639, 1.308, 1.107], [1.303, 6.004, 8.724], [2.349, 2.25, 4.182], [9.045, 9.548, 4.585], [6.582, 6.886, 8.982]], "Si": [[9.131, 4.297, 9.553], [7.856, 2.11, 6.335], [9.964, 8.805, 3.472], [5.086, 9.199, 3.417], [3.768, 3.049, 3.961], [10.159, 3.534, 1.922], [1.694, 1.639, 7.817], [5.811, 8.95, 6.298]], "Zn": [[5.687, 1.106, 2.242], [5.899, 4.711, 5.591], [8.31, 7.206, 9.693], [2.944, 8.465, 5.306], [3.866, 10.445, 0.418], [5.601, 0.832, 5.283], [7.095, 4.342, 1.473]]}}, "run_times": ["r²SCAN response to a field in our DFT code, 4 runs (101 to 103 atoms): 25 to 34 s each on one H100."]}